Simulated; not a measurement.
{"formula": "CaPd14Bi", "space_group": "P4/mmm", "property": "Bader charges", "method": {"name": "r²SCAN, with Bader's analysis of the density", "program": "our DFT code", "known_error": "In our tests on over 100 crystals, our DFT code's and VASP's mean charges of an element differed by 0.01 e in the median, and by about 0.3 e at most, in perchlorates, where our DFT code's match a calculation with all the electrons."}, "notes": ["Sites are numbered by element in the order of the structure's list, and are given only where an element's atoms differ by 0.05 e or more.", "A Bader charge is not an oxidation state: in a salt it's usually smaller, and in an alloy it also counts how the atoms share the space.", "Our own script averages the atoms' charges, and gives any maximum of the density on a bond between two like atoms of a non-metal or metalloid to those atoms.", "Electrons between the atoms, as in an electride, count as an atom's unless the density has a maximum there.", "The values leave out spin–orbit coupling."], "structure": {"cell": {"a": 5.646, "c": 8.001}, "sites": [["Ca", "1a", 0, 0, 0], ["Pd", "1b", 0, 0, 0.5], ["Pd", "1d", 0.5, 0.5, 0.5], ["Pd", "2e", 0, 0.5, 0.5], ["Pd", "2f", 0, 0.5, 0], ["Pd", "8r", 0.2505, 0.2505, 0.2593], ["Bi", "1c", 0.5, 0.5, 0]], "relaxed_in": "r²SCAN", "starting_structure": "a calculated one from the Alexandria database"}, "values": {"mean_charges_e": {"Ca": 1.32, "Pd": -0.14, "Bi": 0.69}, "charges_of_unlike_sites_e": {"Pd1": -0.03, "Pd2": -0.01, "Pd3": -0.03, "Pd4": -0.31, "Pd5": -0.16}, "mean_basin_volumes_Å3": {"Ca": 11.0, "Pd": 16.1, "Bi": 18.1}}, "ground_state": {"method": "r²SCAN", "program": "our DFT code", "energy_above_hull_meV_per_atom": 29, "magnetic_order": "none"}, "run_times": {"this_property": ["Our DFT code, r²SCAN single point with Bader charges (16 atoms, 864 k-points): 38 s on 16 vCPUs (Intel Xeon)."]}}